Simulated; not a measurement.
{"formula": "MnAl2", "space_group": "P4/mmm", "property": "altermagnetism and spin splitting", "method": {"name": "r²SCAN", "program": "dft", "known_error": "Its classing of a given order agreed with a second analysis for all 137 antiferromagnets in our tests, so it is as sure as the calculated order and structure."}, "notes": ["The remaining notes are on the crystal's structure and ground state.", "r²SCAN can give a metal moments that are too large, or that the real one lacks, and can choose the wrong order."], "caution": "The crystal's structure or ground state is in some doubt; see the notes after the results.", "structure": {"cell": {"a": 4.292, "c": 2.662}, "sites": [["Mn", "1a", 0, 0, 0], ["Al", "2e", 0, 0.5, 0.5]], "relaxed_in": "r²SCAN", "starting_structure": "a calculated one from the Alexandria database"}, "values": {"is_altermagnet": false, "largest_spin_moment_within_a_sphere_μB": 2.34}, "ground_state": {"method": "r²SCAN", "program": "dft", "energy_above_hull_meV_per_atom": 101, "magnetic_order": "antiferromagnetic"}, "notes_on_the_results": {"notes": ["In the calculated order, spins are parallel out to 2.66 Å, and opposed in all of the Mn–Mn pairs at 4.29 Å and in all at 5.05 Å. The real crystal's pattern can be another.", "It isn't an altermagnet, since a translation takes one spin's atoms to the other's, which makes the two spins' bands the same at every k-point. None of the orders that were searched is one.", "The remaining notes are on the crystal's structure and ground state.", "Another structure of this formula, one from Alexandria in space group I4/mmm, lies 53 meV per atom below the crystal."]}}